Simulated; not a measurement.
{"formula": "CaInN", "space_group": "P4/nmm", "property": "relaxed structure and formation energy", "method": {"name": "r²SCAN", "program": "dft", "known_error": "On compounds other than oxides and halides in our tests, it missed measured formation enthalpies by 0.06 eV per atom and volumes by 1.6% on average. Its competing phases and elements may have used any of our builds. Put on one zero, their energies agreed within 0.13 meV per atom in nine of ten, but about one magnetic run in fifty ended in another state."}, "notes": ["A learned potential took the relaxation's first steps, and DFT finished it. No distortion of lower symmetry was looked for, except any that an order of spins or orbitals brings, so the crystal may be unstable against one.", "The hull is built from a list of measured and predicted phases of these elements, in the same method. Most of those were relaxed by a learned potential and then loosely by DFT, which in a few left the potential's cell as it was.", "The states at the Fermi level are averaged over about 0.1 eV.", "The formation energy is relative to fcc Ca, tetragonal In and N₂ molecules."], "values": {"formation_energy_eV_per_atom": -0.689, "energy_above_hull_meV_per_atom": 63, "cohesive_energy_eV_per_atom": 3.78, "band_gap_eV": 0.0, "states_at_fermi_level_per_eV_per_atom": 0.12, "unenhanced_sommerfeld_coefficient_mJ_per_K2_per_mol_of_atoms": 0.28, "density_g_per_cm3": 5.12, "volume_Å3_per_atom": 18.26, "magnetic_order": "none", "dimensions_of_bonding": 3, "is_polar": false, "nearest_neighbours_Å": {"In–N": 2.07, "Ca–N": 2.36}, "neighbours": {"Ca": "5 N (1 at 2.36 and 4 at 2.59 Å), 4 Ca at 3.38 Å and 4 In at 3.42 Å", "In": "1 N at 2.07 Å, 4 In at 3.00 Å and 4 Ca at 3.42 Å", "N": "1 In at 2.07 Å and 5 Ca (1 at 2.36 and 4 at 2.59 Å) [NInCa₅ octahedron, angles 86 to 94°]"}, "lowest_mixture_of_other_formulas": [{"formula": "Ca5In2N4", "space_group": "Cmce", "share_of_atoms": 0.458, "formation_energy_eV_per_atom": -0.835, "structure_is_by_analogy": true}, {"formula": "CaIn2N2", "space_group": "R-3m", "share_of_atoms": 0.417, "formation_energy_eV_per_atom": -0.572, "structure_is_from": "our own calculations"}, {"formula": "CaIn2", "space_group": "P6_3/mmc", "share_of_atoms": 0.125, "formation_energy_eV_per_atom": -0.594, "structure_is_from": "the Materials Project"}], "energy_above_that_mixture_meV_per_atom": 6}, "structure": {"origin_choice": 2, "cell": {"a": 3.656, "c": 8.194}, "sites": [["Ca", "2c", 0.25, 0.25, 0.133], ["In", "2c", 0.25, 0.25, 0.593], ["N", "2c", 0.25, 0.25, 0.8455]], "relaxed_in": "r²SCAN", "before_relaxation": {"source": "a calculated one, made by putting other elements into a structure from the Materials Project or the Crystallography Open Database and relaxing it with the learned potential PET-OMat", "space_group": "P4/nmm", "origin_choice": 2, "cell": {"a": 3.708, "c": 8.177}, "sites": [["Ca", "2c", 0.25, 0.25, 0.1354], ["In", "2c", 0.25, 0.25, 0.5934], ["N", "2c", 0.25, 0.25, 0.8475]]}}, "notes_on_the_results": {"notes": ["Through its 5 N, Ca shares edges with 8 Ca, and corners with 4 Ca (Ca–N–Ca 172°). That count leaves out In.", "The crystal lies 63 meV per atom above another structure of this formula, one from our own calculations in space group Cmcm. That structure has a formation energy of −0.752 eV per atom and 17.9 Å³ per atom, and is listed with 6 atoms in its primitive cell. On its own mesh of k-points, that structure's gap is zero in r²SCAN.", "The relaxed crystal is itself among the listed phases, one built by analogy with a form of CaGaN.", "No moments survive from a start with parallel spins."]}, "run_times": {"relaxation_and_ground_state": ["The learned potential PET-MAD, first guess at the structure, which DFT may not use (6 atoms): 12 s on 4 vCPUs (AMD EPYC).", "r²SCAN single point, 4 runs (6 atoms): from 7 s (294 k-points, light settings) to 12 s (768 k-points) on 4 vCPUs (Intel Xeon), summing to 36 s.", "r²SCAN relaxation (6 atoms, 384 k-points, 5 steps): 10 s on 4 vCPUs (Intel Xeon 6975P-C).", "r²SCAN single point with band energies (6 atoms, 384 k-points, bands at 205 k-points): 7 s on 4 vCPUs (Intel Xeon 6975P-C).", "Together these used 4.3 vCPU-minutes."]}}